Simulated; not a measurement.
{"formula": "Na4Y3NpTe8", "space_group": "R-3m", "property": "magnetic ordering temperature, exchange couplings and magnons", "method": {"name": "r²SCAN linear response, with a classical Monte Carlo", "program": "The DFT code and UppASD 6.0.2", "known_error": "Our tests had too few crystals with such spins to give its error."}, "notes": ["These values belong to the calculated collinear order, which may well not be the real one, and another order would have others.", "The spins are turned slightly, with all the electrons free to relax, and the energy is mapped on E = −Σ J e·e over pairs of unit vectors, so a positive J favours parallel spins.", "The response is on a k-mesh of 24 points, with 332 empty bands and a smearing of 0.05 eV.", "The Curie–Weiss temperature is much rougher than an ordering temperature, and can have the wrong sign where couplings compete.", "With the same couplings, quantum spins S would have mean-field and Curie–Weiss temperatures (S + 1)/S times as large as these classical ones.", "The remaining notes are on the crystal's structure and ground state.", "A partly filled 5f shell has several states in r²SCAN, and a calculation can end in one that is up to 0.1 eV per atom above the lowest, with another gap and another ranking of the magnetic orders.", "The ground state's moments on neptunium are the spins alone, without the orbital moments that spin–orbit coupling brings. The real moments on neptunium, and their order, may be quite different, or they may vanish.", "The ground state's band edges weren't searched for again with spin–orbit coupling, so its gap with that may be too wide. The ground state's two gaps alone don't show whether spin–orbit coupling has inverted the bands.", "With moments on an open 5f shell, the gap in r²SCAN+rVV10 was typically one to two thirds of HSE06's in our tests, both without spin–orbit coupling, which may narrow them.", "With spin–orbit coupling a gap in r²SCAN+rVV10 is usually too narrow, unless the bands are inverted, so it needn't be nearer the real one than the gap without.", "r²SCAN+rVV10 can choose the wrong magnetic order, or give one to a crystal that really has none."], "caution": "Some of these results are doubtful; see the notes after them.", "values": {"neel_temperature_K": null}, "structure": {"cell": {"a": 8.857, "c": 22.271}, "sites": [["Na", "3a", 0, 0, 0], ["Na", "9e", 0.5, 0, 0], ["Y", "9d", 0.5, 0, 0.5], ["Np", "3b", 0, 0, 0.5], ["Te", "6c", 0, 0, 0.2451], ["Te", "18h", 0.1638, 0.8362, 0.0874]], "relaxed_in": "r²SCAN+rVV10", "starting_structure": "a calculated one from the Alexandria database"}, "ground_state": {"method": "r²SCAN+rVV10", "program": "dft", "energy_above_hull_meV_per_atom": 1, "magnetic_order": "antiferromagnetic", "kind_of_order_is_decided_in_this_method": false}, "notes_on_the_results": {"notes": ["Because of the f moments of Np, none of the figures below is given as a value.", "In this calculation it is an insulator. Its spins are Np 4.00 μB, with what they induce around them. Spin–orbit coupling is left out, and the functional describes the f moments of Np badly, so what follows may be far from the truth.", "The chief couplings in meV, each with the first atom's number of such neighbours and how their spins lie: Np–Np +0.11 (4 at 8.86 Å, opposed), −0.07 (2 at 8.86 Å, parallel), −0.07 (2 at 9.01 Å, parallel), 0.00 (4 at 9.01 Å, opposed).", "All of one atom's couplings add up to: Np −0.57 meV. In such a sum each counts as positive where it favours this order. The model fades them out between 7 and 14 Å, and each sum is of the faded ones, though the chief couplings are given whole. Pairs that the crystal's symmetry relates have different couplings in this order, which no Heisenberg model on a rigid lattice would give. The couplings are therefore averaged, and then add up to: Np −0.05 meV. In the model, parallel spins lie 0.09 meV per spin below this order, with the structure held.", "Cooled in UppASD, the model ends in another collinear order, 0.22 meV per spin below this order. In that state the Np–Np pairs at 8.86 Å that are opposed in this order have a mean cosine of +1.00, and the Np–Np pairs at 9.01 Å that are parallel in this order have a mean cosine of −1.00. That is for the averaged couplings. With those that were calculated, a small turn lowers this order's energy markedly, so a canted state or another order may lie lower.", "In a classical Monte Carlo (UppASD) the cooled state orders at 1.2 K, against 1.5 K in mean field. That state isn't the collinear order that was calculated. Couplings from small turns may not hold so far from the calculated order, so they suggest only that turning some spins would lower it. The order's stiffness depends on distant couplings, which fade out of the model between 7 and 14 Å, so the Monte Carlo's figure is rough. The Curie–Weiss temperature is +0.54 K for these classical spins.", "In our tests this response put near neighbours' couplings up to about 4 meV too far in favour of the order that it started from. With couplings as weak as these, that can decide whether the order is stable, and raise its temperature and its magnons' energies and speeds.", "The remaining notes are on the crystal's structure and ground state.", "The magnetic order is undecided, since the states that were compared may fill their orbitals differently."]}, "run_times": {"this_property": ["r²SCAN single point (32 atoms, 18 k-points, spin-polarised, light settings): 20 s on 16 vCPUs (AMD EPYC).", "r²SCAN single point with exchange couplings (32 atoms, 24 k-points, spin-polarised): 14 min on 32 vCPUs (Intel Xeon).", "UppASD, classical Heisenberg Monte Carlo temperature scan with the model's ground state (2 spins and 18 couplings per cell, supercells of some thousands of spins): 34 s on 16 vCPUs (AMD EPYC).", "Together these used 7.5 vCPU-hours."]}}